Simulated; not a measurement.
{"formula": "LiTlPbF6", "space_group": "P312", "property": "band gap", "method": {"name": "HSE06, without phonons or spin–orbit coupling, but for the values that name the coupling", "program": "dft"}, "notes": ["HSE06's band edges were sought on its k-mesh, at points where the ground state's bands lie at or near their edges, and where its own levels pointed to a narrower gap. So a place that symmetry doesn't fix is usually taken from those bands, and is only rough.", "The change that spin–orbit coupling makes to the gap is from HSE06 made self-consistent with it.", "Coordinates of k are in the reciprocal axes of the conventional cell."], "values": {"band_gap_eV": 4.1, "gap_type": "indirect", "valence_top_at": "near k = (0.66, −0.33, 0.2)", "conduction_bottom_at": "A", "least_direct_gap_eV": 4.45, "least_direct_gap_at": "A", "band_gap_with_spin_orbit_eV": 4.03, "least_direct_gap_with_spin_orbit_eV": 4.26}, "structure": {"cell": {"a": 5.482, "c": 5.301}, "sites": [["Li", "1a", 0, 0, 0], ["Tl", "1c", "1/3", "2/3", 0], ["Pb", "1f", "2/3", "1/3", 0.5], ["F", "6l", 0.0168, 0.3164, 0.2187]], "relaxed_in": "r²SCAN", "starting_structure": "a calculated one from the Alexandria database"}, "ground_state": {"method": "r²SCAN", "program": "dft", "energy_above_hull_meV_per_atom": 51, "band_gap_eV": 3.13, "band_gap_with_spin_orbit_eV": 3.07, "magnetic_order": "none"}, "notes_on_the_results": {"on_the_method": {"known_error": "In our tests on ten ionic halides to which it gave 4 to 6 eV, HSE06 was 1.1 to 2.6 eV narrower than the measured band gap."}}, "run_times": {"this_property": ["HSE06 single point with band energies, 2 runs (9 atoms): 11 s (36 k-points, bands at 1 k-point) and 16 s (4×4×4 k-mesh, bands at 2 k-points) on 16 vCPUs.", "HSE06+SOC single point with band energies (9 atoms, 36 k-points, bands at 1 k-point): 81 s on 16 vCPUs (Intel Xeon).", "Together these used 29 vCPU-minutes."]}}